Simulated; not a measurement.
{"formula": "Pu3Co", "space_group": "Cmcm", "property": "electric field gradients and quadrupole couplings", "method": {"name": "r²SCAN", "program": "dft", "known_error": "In our tests on 74 crystals, none a known magnet or with a U, 83 quadrupole couplings lay typically 10% from the measured ones, but small ones can be far off, and in four salts with nearly degenerate d orbitals Fe's Mössbauer splittings were mostly 1.6 to 3 times too large."}, "notes": ["The gradients are for atoms at rest. Vzz is the tensor's principal value of largest size. A coupling is the size of eQVzz/h, for the isotope's tabulated quadrupole moment Q (Stone, IAEA, INDC(NDS)-0833, 2021). A site's number counts its element's sites in the structure's order.", "Spin–orbit coupling is left out, which can move the gradients at and beside Pu. In our tests it moved some heavy elements' by next to nothing, and Bi's in Bi₂Se₃ by over half.", "The gradients are those of the magnetic state, whose order, uneven filling of the orbitals or slight distortion can give a site a gradient or an asymmetry that the structure's symmetry forbids. Where it makes a site's atoms differ, the largest is given. An NQR line leaves out the hyperfine field of that order, which would split it.", "The remaining notes are on the crystal's structure and ground state.", "A partly filled 5f shell has several states in r²SCAN, and a calculation can end in one that is up to 0.1 eV per atom above the lowest, with another gap and another ranking of the magnetic orders. In our tests, r²SCAN's volumes for metals with moments on plutonium ran from 6% too small to 10% too large.", "The ground state's moments on plutonium are the spins alone, without the orbital moments that spin–orbit coupling brings. The real moments on plutonium, and their order, may be quite different, and in many such metals they vanish.", "DFT can miss strong correlation in the 5f bands of plutonium, so the real states at the Fermi level may be quite different.", "r²SCAN can give a metal moments that are too large, or that the real one lacks, and can choose the wrong order."], "caution": "Some of these results are doubtful; see the notes after them.", "values": {"sites": {"Pu1": {"Vzz_1e21_V_per_m2": null}, "Pu2": {"Vzz_1e21_V_per_m2": null}, "Co": {"Vzz_1e21_V_per_m2": 4.6, "asymmetry": 0.37, "Vzz_axis": "along a", "isotope": "59Co", "quadrupole_coupling_size_MHz": 46.7, "highest_NQR_line_MHz": 9.87}}}, "structure": {"cell": {"a": 3.496, "b": 11.691, "c": 9.204}, "sites": [["Pu", "4c", 0, 0.0761, 0.25], ["Pu", "8f", 0, 0.3636, 0.0603], ["Co", "4c", 0, 0.7684, 0.25]], "relaxed_in": "r²SCAN", "starting_structure": "a measured one from the Crystallography Open Database"}, "ground_state": {"method": "r²SCAN", "program": "dft", "energy_above_hull_meV_per_atom": 0, "magnetic_order": "antiferromagnetic"}, "notes_on_the_results": {"notes": ["In 10²¹ V/m², Vzz comes out as +21.0 (asymmetry 0.89) at Pu1 and +10.8 (asymmetry 0.59) at Pu2. That isn't given as a value, since the f shell may be partly filled, and this calculation can't be relied on for which of its orbitals are filled.", "By Löwdin's projections, Co's d orbitals hold 7.77 electrons, and dxy + dx²−y² − (dxz + dyz)/2 − dz² is +0.03, with z along the axis of Vzz. These counts move charge from anions to cations, so they compare only between sites with like neighbours, and to about 0.03 electron. A positive imbalance makes Vzz more positive, but uneven p orbitals, which aren't counted, often outweigh it.", "Where the asymmetry is near 1, Vzz's sign and axis say little.", "The remaining notes are on the crystal's structure and ground state.", "Its volume ends 7% larger and its cell's b ends 7% longer than in the measured structure from which it began, which is beyond the usual error."]}, "run_times": {"this_property": ["r²SCAN single point with electric field gradients, 2 runs (16 atoms, spin-polarised): 3.6 min (240 k-points) and 6.3 min (480 k-points) on 16 vCPUs (AMD EPYC).", "r²SCAN single point (16 atoms, 288 k-points, spin-polarised): 3.9 min on 16 vCPUs (AMD EPYC).", "Together these used 3.7 vCPU-hours."]}}